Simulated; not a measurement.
{"formula": "AlF3", "space_group": "Cmcm", "property": "point defect", "of": {"defect": "Ho on Al's site", "site": ["Al", "8d", 0.25, 0.25, 0]}, "method": {"name": "HSE06 supercell at one k-point, with the atoms held where r²SCAN left them after a search in PBEsol, and corrected for its size, with the 4f electrons of Ho held in the core, as many as Ho³⁺ has", "program": "VASP 6.6.1, with our DFT code for the band gap and the permittivities, and pydefect 0.10.1 for the correction", "known_error": "This sort of defect wasn't checked systematically, but donors' levels deeper than 0.1 eV were 0.3 eV from measured ones on average, and anion vacancies' 0.5 eV; any level at which the 4f shell of Ho gains or loses an electron is missing, and so is any charge that needs one; it binds localised holes less deeply than our study in r²SCAN, by up to 2 eV in the widest gaps."}, "notes": ["An electron that might trap itself beside it wasn't sought.", "The remaining notes are on the crystal's structure and ground state.", "A real form can lie above another if it is made at high pressure or temperature. DFT can also misrank two forms, as r²SCAN puts rutile above anatase, and hcp Co above bcc.", "The gap of a halide in r²SCAN is typically 25 to 35% too narrow, by our tests."], "caution": "Some of these results are doubtful; see the notes after them.", "structure": {"cell": {"a": 6.927, "b": 11.936, "c": 7.083}, "sites": [["Al", "4a", 0, 0, 0], ["Al", "8d", 0.25, 0.25, 0], ["F", "4c", 0, 0.0274, 0.25], ["F", "8f", 0, 0.2861, 0.0355], ["F", "8g", 0.2223, 0.7269, 0.25], ["F", "16h", 0.1841, 0.1051, 0.5313]], "relaxed_in": "r²SCAN", "starting_structure": "a measured one from the Crystallography Open Database"}, "values": {"stable_charges": null, "transition_levels": null}, "ground_state": {"method": "r²SCAN", "program": "our DFT code", "energy_above_hull_meV_per_atom": 8, "magnetic_order": "none"}, "notes_on_the_results": {"notes": ["Charges from +2 to −2 were calculated, in a supercell of 72 atoms whose images lie 9.9 Å apart. There, at one mean-value k-point, away from Γ, VASP relaxed 17 defect structures with PBEsol, and then, with r²SCAN, the best at each charge that the defect held. A relaxation stops, often at its first step in the second functional, once it is predicted to gain under 4 meV more in the first or 8 meV in the second, and that gain is counted. One that runs out of steps may have up to 50 meV left. The size correction (after Kumagai and Oba) uses a static permittivity of 4.1 to 4.3 by axis. Of two sites it is on the one that is lowest at a charge of 0, by 0.04 eV in PBEsol. Its other charges were started only there, and on another site its levels may differ.", "VASP then ran HSE06 on four of the defect's structures and on the perfect cell, with the atoms held. Those are the states that were stable in r²SCAN or might become so, and the hybrid hasn't tested any other charge. The valence-band top is the perfect cell's highest level, moved by r²SCAN's step from its k-point to the true top, and the gap of 10.3 eV is HSE06's by our DFT code.", "Its levels in HSE06 aren't settled, since the study in r²SCAN, with self-interaction taken out, traps a hole on it, and the hybrid binds it less than that study does, and by under 0.6 eV if at all, on a structure from that study.", "Counting from the valence-band top, the study from r²SCAN's energies, in the same gap, has (+1/0) at 2.07 eV; (0/−2) at 10.25 eV. That study's energy at a charge of +1 isn't plain r²SCAN's, whose self-interaction tends to spread a carrier. The trapped hole's energy is taken from its orbital, as calculated in the same structure without that carrier.", "These further numbers aren't settled. By HSE06's own states, at +1, 0, −1 and −2, (+1/0) lies 0.13 eV above the valence-band top, and (0/−2) lies 0.09 eV below the conduction-band bottom.", "The remaining notes are on the crystal's structure and ground state.", "The crystal lies 8 meV per atom above another structure of this formula, a measured one (COD 1000467) in space group R-3c."]}, "run_times": {"this_property": ["Our DFT code, r²SCAN single point (24 atoms, 36 k-points): 9 s on 4 vCPUs (AMD EPYC).", "Our DFT code, HSE06 single point with band energies (24 atoms, 3×3×3 k-mesh, bands at 1 k-point): 30 s on 16 vCPUs (AMD EPYC).", "Our DFT code, r²SCAN single point with band energies (24 atoms, 84 k-points, bands at 4 k-points): 16 s on 4 vCPUs (AMD EPYC).", "Our DFT code, r²SCAN DFPT Γ-point phonons, permittivity and Born charges with their ground state (24 atoms, 36 k-points, further k-points of its own for the field's response): 34 s on 16 vCPUs (AMD EPYC).", "pydefect, finite-size charge corrections, 24 runs: 2 to 5 s each on 4 vCPUs (AMD EPYC), summing to 79 s.", "Its runs, timed or not, include those on the perfect crystal, and the semilocal search for the defect's structures."]}}